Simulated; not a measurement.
{"formula": "SmAlO3", "space_group": "Pnma", "property": "the electronic and static permittivities, Born charges and optical vibrations at Γ", "method": {"name": "the dielectric response, starting from the crystal as relaxed in PBEsol", "program": "our DFT code", "run_in": "PBEsol", "as_run": ["Our DFT code calculated the response to a field and the vibrations at Γ by perturbation theory in PBEsol, for the relaxed crystal."], "by_quantity": ["birefringence: PBEsol, of the electrons alone, at long wavelengths; in size", "refractive index: PBEsol, of the electrons alone, at long wavelengths"], "in_general": "Perturbation theory gives the electronic permittivity and, except in most magnets, the Born charges. Where it can't take the ground state's functional, another stands in. Harmonic vibrations give the ions' part. Against measurements, r²SCAN's electronic permittivity was typically 5% off (HSE06's 2%), at worst 31% high or 66% low, and the top frequency 3%. Across 120 crystals, r²SCAN's static permittivity was typically 4% off below 20, and 21% above. Our DFT code gives the electrons' response and force constants. A repeat uses VASP. Our own scripts take slopes where runs give only forces or Berry phases, impose symmetry and sum rules, find the modes, and apply Gonze and Lee's formulas.", "caveats": ["Our PAW files hold the 4f electrons of Sm in the core, as those of a trivalent ion, so its 4f moments and levels are left out unless a method treats that shell by name."]}, "notes": ["Our DFT code calculated the response to a field and the vibrations at Γ by perturbation theory in PBEsol, for the relaxed crystal."], "values": {"electronic_permittivity": 4.42, "static_permittivity": 19.1, "refractive_index": 2.103, "birefringence": 0.044, "lowest_optical_vibration_at_Γ_in_cm⁻¹": 86, "highest_vibration_at_Γ_without_the_longitudinal_shift_in_cm⁻¹": 738, "highest_vibration_at_Γ_with_the_longitudinal_shift_in_cm⁻¹": 740}, "structure": {"cell": {"a": 5.293, "b": 7.458, "c": 5.27}, "sites": [["Sm", "4c", 0.0334, 0.25, 0.4915], ["Al", "4a", 0, 0, 0], ["O", "4c", 0.488, 0.25, 0.571], ["O", "8d", 0.2205, 0.5383, 0.7213]], "relaxed_in": "PBEsol", "starting_structure": "a measured one from the Crystallography Open Database"}, "notes_on_the_results": {"notes": ["Electronic permittivity ε∞, with the ions held: 4.43 along a, 4.33 along b and 4.51 along c, with a mean of 4.42. Well below the gap and above the vibrations, the mean gives a refractive index of 2.103, and the birefringence is 0.044.", "Born charges in e, as means over directions: Sm +4.09, Al +2.95, O1 −2.35 (principal values −2.55, −2.36 and −2.12), O2 −2.35.", "Static permittivity, with the ions free and the cell held: 20.5 along a, 18.0 along b and 18.7 along c, with a mean of 19.1. Of the 14.7 that the ions add to the mean, 3.46 comes from the vibration at 198 cm⁻¹ (kinetic energy 49% O, 34% Sm and 16% Al), 2.96 from that at 213 cm⁻¹ (49% O, 32% Sm and 19% Al) and 2.95 from that at 206 cm⁻¹ (51% O, 32% Sm and 17% Al). The lowest vibration that adds 0.1 or more is at 136 cm⁻¹ (90% Sm), and adds 0.28. The polar vibrations' mean frequency, weighted by what each adds and taken over inverse squares, is 235 cm⁻¹.", "Optical vibrations at Γ, without the longitudinal shift, run from 86 to 738 cm⁻¹, and number 57. The lowest one's kinetic energy is 89% Sm and 11% O, and the highest one's 100% O. With the field that a long polar wave brings, the highest frequency in any direction is 740 cm⁻¹, and that vibration's kinetic energy is 67% O and 31% Al."]}, "run_times": {"this_calculation": ["Our DFT code, PBEsol DFPT Γ-point phonons, permittivity and Born charges with their ground state (20 atoms, 54 k-points, 96-point k-mesh for the field's response in a reduced basis): 66 s on 16 vCPUs (AMD EPYC)."]}}